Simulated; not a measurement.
{"formula": "Sr2AcTaN4", "space_group": "Pmn2_1", "property": "effective masses", "method": {"name": "r²SCAN without spin–orbit coupling or phonons, as the bare bands' conductivity masses, averaged over each edge's carriers at 300 K", "program": "The DFT code and BoltzTraP2 26.3.1", "known_error": "In our tests against HSE06 with spin–orbit coupling, r²SCAN's mean masses were 8% off for the electrons of 12 semiconductors and 13% off for the holes of nine, which were mostly too light."}, "notes": ["A carrier's mass is the harmonic mean over directions.", "The distance to the next band is the least at one k-point, among the states within 0.1 eV of the edge.", "Spin–orbit coupling on its heavy atoms can change the masses markedly.", "Coordinates of k are in the reciprocal axes of the conventional cell.", "The remaining notes are on the crystal's structure and ground state.", "The gap in r²SCAN is typically 20 to 30% too narrow, by our tests."], "values": {"electron_mass_mₑ": 0.5, "electron_masses_by_direction_mₑ": {"along c": 0.45, "along a": 0.47, "along b": 0.59}, "electron_density_of_states_mass_mₑ": 0.49, "effective_density_of_conduction_states_at_300_K_per_cm3": 8.5e+18, "conduction_bottom_at": "Γ", "distance_to_the_next_conduction_band_eV": 0.52, "hole_mass_mₑ": 2.1, "hole_masses_by_direction_mₑ": {"along a": 0.95, "along c": 3.0, "along b": 16}, "hole_density_of_states_mass_mₑ": 3.1, "effective_density_of_valence_states_at_300_K_per_cm3": 1.4e+20, "valence_top_at": "zone-boundary point k = (0, 0.5, 0)", "distance_to_the_next_valence_band_eV": 0.15}, "structure": {"cell": {"a": 7.821, "b": 7.108, "c": 5.802}, "sites": [["Sr", "4b", 0.2443, 0.164, 0], ["Ac", "2a", 0, 0.3647, 0.4974], ["Ta", "2a", 0, 0.6793, 0.9743], ["N", "2a", 0, 0.4081, 0.0492], ["N", "2a", 0, 0.6817, 0.6424], ["N", "4b", 0.2147, 0.8077, 0.0615]], "relaxed_in": "r²SCAN", "starting_structure": "a calculated one from the Alexandria database"}, "ground_state": {"method": "r²SCAN", "program": "dft", "energy_above_hull_meV_per_atom": 3, "magnetic_order": "none"}, "run_times": {"this_property": ["r²SCAN single point with band energies, 5 runs (16 atoms, 36 k-points): from 13 s (bands at 39 k-points) to 64 s (bands at 320 k-points) on 16 vCPUs (AMD EPYC), summing to 3.9 min.", "r²SCAN single point with band energies (16 atoms, 36 k-points, bands at 25 k-points): 26 s on 4 vCPUs (AMD EPYC).", "BoltzTraP2, band interpolation and Boltzmann transport (16 atoms, 7 bands, 464 irreducible k-points): 12 s on 4 vCPUs (AMD EPYC).", "Together these used 65 vCPU-minutes."]}}